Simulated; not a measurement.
{"formula": "NaLi3Ge2", "space_group": "Pnma", "property": "Bader charges", "method": {"name": "r²SCAN, with Bader's analysis of the density", "program": "our DFT code", "known_error": "In our tests on over 100 crystals, our DFT code's and VASP's mean charges of an element differed by 0.01 e in the median, and by about 0.3 e at most, in perchlorates, where our DFT code's match a calculation with all the electrons."}, "notes": ["A Bader charge is not an oxidation state: in a salt it's usually smaller, and in an alloy it also counts how the atoms share the space.", "Our own script averages the atoms' charges, and gives any maximum of the density on a bond between two like atoms of a non-metal or metalloid to those atoms.", "Electrons between the atoms, as in an electride, count as an atom's unless the density has a maximum there."], "structure": {"cell": {"a": 12.657, "b": 4.435, "c": 7.746}, "sites": [["Na", "4c", 0.0047, 0.25, 0.173], ["Li", "4c", 0.0644, 0.25, 0.5741], ["Li", "4c", 0.252, 0.25, 0.2276], ["Li", "4c", 0.2813, 0.25, 0.5631], ["Ge", "4c", 0.1652, 0.25, 0.8823], ["Ge", "4c", 0.3529, 0.25, 0.904]], "relaxed_in": "r²SCAN", "starting_structure": "a calculated one from the Materials Cloud three-dimensional crystals database, as copied in the data set Massive Atomic Diversity"}, "values": {"mean_charges_e": {"Na": 0.79, "Li": 0.85, "Ge": -1.67}, "mean_basin_volumes_Å3": {"Na": 10.4, "Li": 3.9, "Ge": 43.3}}, "ground_state": {"method": "r²SCAN", "program": "our DFT code", "energy_above_hull_meV_per_atom": 0, "magnetic_order": "none"}, "run_times": {"this_property": ["Our DFT code, r²SCAN single point with Bader charges (24 atoms, 210 k-points): 19 s on 16 vCPUs (AMD EPYC)."]}}